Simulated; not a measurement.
{"formula": "Cu2ZnSiTe2S2", "space_group": "C2", "property": "surface energy and band edges", "of": {"face": "(0 0 1)", "terminations": ["half a plane of Zn, with Te at 0.65 Å beneath it as cut", "half a plane of Zn, with Te at 0.65 Å beneath it as cut"]}, "method": {"name": "r²SCAN on a slab, with HSE06 for the band edges that are marked so", "program": "dft", "known_error": "In our tests on ten faces, ionisation energies were on average 0.4 eV off in HSE06 and 0.8 in r²SCAN, and up to 1.1 and 1.7 too low (MgO), and seven faces' affinities 0.3 and 0.4 eV off on average, and up to 0.9 and 1.2; the surface energy is untested."}, "notes": ["The cut leaves half of one plane on each side, and a face that ends in a whole plane can have very different values.", "The cut breaks 5.8 Cu–Te (2.58 Å), 2.9 Zn–S (2.39 Å) and 2.9 Zn–Te (2.65 Å) bonds per nm², for the two new faces together.", "The slab's two sides end in the same planes, but their atoms may lie differently, so its energy and stress are their means, and any pair of numbers has one for each.", "The slab is bare and stoichiometric. A learned potential (PET-OMat) chose its cut and starting positions, from which r²SCAN relaxed it, with its middle held. A reconstruction may have been missed.", "The values leave out spin–orbit coupling.", "The remaining notes are on the crystal's structure and ground state.", "r²SCAN puts Cu's and Ag's filled d levels too high, so such a compound's gap is typically 0.6 to 1.1 eV too narrow, and can close."], "caution": "Some of these results are doubtful; see the notes after them.", "values": {"mean_surface_energy_J_per_m2": 0.44, "ionisation_energy_eV": [5.01, 5.05], "electron_affinity_eV": [3.91, 3.95], "ionisation_energy_hse06_eV": [5.52, 5.57], "electron_affinity_hse06_eV": [3.74, 3.79], "mean_tensile_surface_stress_averaged_over_directions_N_per_m": 0.5, "outer_atoms_move_out_from_slab_middle_A": [{"Zn": -1.54}, {"Zn": -1.68}]}, "structure": {"cell": {"a": 12.405, "b": 5.602, "c": 5.575, "beta": 115.35}, "sites": [["Cu", "4c", 0.2496, 0, 0.3062], ["Zn", "2a", 0, 0.4745, 0], ["Si", "2b", 0, 0.0402, 0.5], ["Te", "4c", 0.1335, 0.7689, 0.871], ["S", "4c", 0.1192, 0.245, 0.383]], "relaxed_in": "r²SCAN", "starting_structure": "a calculated one from the Open Quantum Materials Database", "slab": {"atoms": 64, "thickness_A": 20.2, "surface_cell": {"a": 6.81, "b": 10.44, "gamma": 102.1}}}, "ground_state": {"method": "r²SCAN", "program": "dft", "energy_above_hull_meV_per_atom": 54, "magnetic_order": "none"}, "notes_on_the_results": {"notes": ["Relaxing forms new Cu–Zn bonds of 2.55 Å.", "It moves Zn atoms by up to 1.8 Å, so the values are of a face that has rearranged, and may no longer end as it was cut.", "Another cut of this face gives 0.48 J/m²."]}, "run_times": {"this_property": ["The learned potential PET-OMat, first guess at the structure, which DFT may not use (8 atoms): 10 s on 4 vCPUs (AMD EPYC).", "The learned potential PET-OMat, screening and relaxations of candidate slabs, 3 runs (at most 128 atoms): from 90 s (1 face) to 4.3 min (15 faces) on 16 vCPUs (AMD EPYC), summing to 7.8 min.", "r²SCAN relaxation in a fixed cell, 2 runs (cell with vacuum, 6 steps): 46 s (24 atoms, 9 k-points) and 2.2 min (48 atoms, 6 k-points) on 4 vCPUs (AMD EPYC 9R45).", "r²SCAN single point, 4 runs: from 12 s (8 atoms, 80 k-points) to 6.0 min (48 atoms, 6 k-points, cell with vacuum) on 4 vCPUs, summing to 7.2 min.", "r²SCAN relaxation in a fixed cell, 6 runs (cell with vacuum): from 24 s (32 atoms, 9 k-points, 5 steps) to 1.7 min (64 atoms, 6 k-points, 8 steps) on 16 vCPUs (AMD EPYC), summing to 6.2 min.", "r²SCAN single point, 12 runs: from 17 s (48 atoms, 4 k-points, cell with vacuum) to 4.9 min (64 atoms, 48 k-points, cell with vacuum) on 16 vCPUs (AMD EPYC), summing to 12 min.", "r²SCAN single point, 4 runs: from 18 s (16 atoms, 30 k-points) to 35 s (48 atoms, 3 k-points, cell with vacuum) on 4 vCPUs (AMD EPYC), summing to 97 s.", "r²SCAN single point with band energies, 4 runs (cell with vacuum): from 46 s (32 atoms, 16 k-points, bands at 28 k-points) to 2.1 min (64 atoms, 8 k-points, bands at 18 k-points) on 16 vCPUs, summing to 6.0 min.", "r²SCAN single point with band energies, 2 runs (8 atoms, bands at 1 k-point): 10 s (50 k-points) and 13 s (100 k-points) on 4 vCPUs (AMD EPYC).", "HSE06 single point with band energies (8 atoms, 100 k-points, bands at 3 k-points): 24 s on 16 vCPUs (AMD EPYC).", "HSE06 single point, 4 runs (cell with vacuum): from 45 s (24 atoms, 9 k-points) to 1.9 min (48 atoms, 4 k-points) on 16 vCPUs (AMD EPYC), summing to 5.6 min.", "Together these used 11 vCPU-hours.", "These runs were for 4 cuts of its faces together."]}}